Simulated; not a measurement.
{"formula": "CaCo2Ga", "space_group": "P6_3/mmc", "property": "relaxed structure and formation energy", "method": {"name": "r²SCAN", "program": "dft", "known_error": "On magnetic metals in our tests, it missed measured formation enthalpies by 0.08 eV per atom and volumes by 2% on average. Its competing phases and elements may have used any of our builds. Put on one zero, their energies agreed within 0.13 meV per atom in nine of ten, but about one magnetic run in fifty ended in another state."}, "notes": ["A learned potential took the relaxation's first steps, and DFT finished it. No distortion of lower symmetry was looked for, except any that an order of spins or orbitals brings, so the crystal may be unstable against one.", "The hull is built from a list of measured and predicted phases of these elements, in the same method. Most of those were relaxed by a learned potential and then loosely by DFT, which in a few left the potential's cell as it was.", "In our tests the cohesive energies of 22 transition metals missed by 0.4 eV per atom on average, and a compound carries its elements' errors in proportion.", "The states at the Fermi level are averaged over about 0.1 eV.", "The formation energy is relative to fcc Ca, ferromagnetic fcc Co (lower in r²SCAN than its usual form) and α-Ga.", "Our list of phases has no other structure of this formula, so none was compared.", "r²SCAN puts the magnetic metals Cr, Fe and Co too low in energy beside many of their compounds, so one that has been made can seem unstable, most of all where that element is among its competing phases. In our tests, the formation energies of CoSb, Co₂P, Zr₂Co, HfCo₂, FeGe, FeSi and Cr₃Si lay about 0.1 to 0.2 eV per atom above measured ones, but those of Pt's alloys with Cr or Fe (CrPt₃, FePt, FePt₃ and Fe₃Pt) lay about as far below.", "r²SCAN can give a metal moments that are too large, or that the real one lacks, and can choose the wrong order."], "caution": "Some of these results are doubtful; see the notes after them.", "structure": {"cell": {"a": 4.133, "c": 10.177}, "sites": [["Ca", "2c", "1/3", "2/3", 0.25], ["Co", "4f", "1/3", "2/3", 0.5194], ["Ga", "2a", 0, 0, 0]], "relaxed_in": "r²SCAN", "before_relaxation": {"source": "a calculated one from the Alexandria database", "space_group": "P6_3/mmc", "cell": {"a": 4.164, "c": 10.123}, "sites": [["Ca", "2c", "1/3", "2/3", 0.25], ["Co", "4f", "1/3", "2/3", 0.5205], ["Ga", "2a", 0, 0, 0]]}}, "values": {"formation_energy_eV_per_atom": -0.162, "energy_above_hull_meV_per_atom": 105, "cohesive_energy_eV_per_atom": 3.76, "band_gap_eV": 0.0, "states_at_fermi_level_per_eV_per_atom": 0.36, "unenhanced_sommerfeld_coefficient_mJ_per_K2_per_mol_of_atoms": 0.85, "density_g_per_cm3": 5.02, "volume_Å3_per_atom": 18.82, "magnetic_order": "antiferromagnetic", "kind_of_order_is_decided_in_this_method": false, "net_moment_μB_per_formula_unit": 0.0, "dimensions_of_bonding": 3, "is_polar": false, "nearest_neighbours_Å": {"Co–Ga": 2.39, "Ca–Co": 2.74}, "neighbours": {"Ca": "8 Co (2 at 2.74 and 6 at 3.35 Å, the nearest two 180° apart) and 6 Ga at 3.49 Å", "Co": "3 Ga at 2.39 Å, 3 Co at 2.42 Å and 4 Ca (1 at 2.74 and 3 at 3.35 Å)", "Ga": "6 Co at 2.39 Å and 6 Ca at 3.49 Å [distorted icosahedron]"}, "lowest_mixture_of_other_formulas": [{"formula": "CaGa", "space_group": "Cmcm", "share_of_atoms": 0.5, "formation_energy_eV_per_atom": -0.534, "structure_is_from": "the Materials Project"}, {"formula": "Co", "share_of_atoms": 0.5}], "energy_above_that_mixture_meV_per_atom": 105}, "notes_on_the_results": {"notes": ["The magnetic order is undecided, since the lowest states are too close to rank with confidence."]}, "run_times": {"relaxation_and_ground_state": ["The learned potential PET-OMat, first guess at the structure, which DFT may not use (8 atoms): 8 s on 4 vCPUs (AMD EPYC).", "r²SCAN single point, 10 runs (8 atoms): from 6 s (400 k-points, light settings) to 70 s (400 k-points, spin-polarised, light settings) on 4 vCPUs (Intel Xeon), summing to 3.5 min.", "r²SCAN single point, 7 runs (spin-polarised): from 6 s (8 atoms, 720 k-points) to 24 s (32 atoms, 144 k-points, light settings) on 16 vCPUs, summing to 89 s.", "r²SCAN relaxation, 5 runs (spin-polarised, 5 steps): from 12 s (8 atoms, 324 k-points) to 28 s (16 atoms, 126 k-points) on 16 vCPUs, summing to 80 s.", "r²SCAN single point with band energies (8 atoms, 720 k-points, bands at 206 k-points, spin-polarised): 15 s on 16 vCPUs (Intel Xeon).", "Together these used 64 vCPU-minutes."]}}